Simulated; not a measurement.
{"formula": "Cs2BaCdCl6", "space_group": "Fm-3m", "property": "effective masses", "method": {"name": "r²SCAN+rVV10 without spin–orbit coupling or phonons, as the bare bands' conductivity masses, averaged over each edge's carriers at 300 K", "program": "The DFT code and BoltzTraP2 26.3.1", "known_error": "In our tests against HSE06 with spin–orbit coupling, r²SCAN's mean masses were 8% off for the electrons of 12 semiconductors and 13% off for the holes of nine, which were mostly too light."}, "notes": ["The distance to the next band is the least at one k-point, among the states within 0.1 eV of the edge.", "Spin–orbit coupling splits a degenerate valence top, and in our tests on nine cubic crystals made the holes' density-of-states mass 1.8 times lighter.", "The remaining notes are on the crystal's structure and ground state.", "The gap of a halide in r²SCAN+rVV10 is typically 25 to 35% too narrow, by our tests."], "structure": {"cell": {"a": 11.104}, "sites": [["Cs", "8c", 0.25, 0.25, 0.25], ["Ba", "4a", 0, 0, 0], ["Cd", "4b", 0.5, 0.5, 0.5], ["Cl", "24e", 0.2659, 0, 0]], "relaxed_in": "r²SCAN+rVV10", "starting_structure": "a calculated one from the Alexandria database"}, "values": {"electron_mass_mₑ": 0.43, "electron_density_of_states_mass_mₑ": 0.42, "effective_density_of_conduction_states_at_300_K_per_cm3": 6.8e+18, "conduction_bottom_at": "Γ", "distance_to_the_next_conduction_band_eV": 1.24, "hole_mass_mₑ": 1.1, "hole_density_of_states_mass_mₑ": 8.7, "effective_density_of_valence_states_at_300_K_per_cm3": 6.4e+20, "valence_top_at": "L", "distance_to_the_next_valence_band_eV": 0.0}, "ground_state": {"method": "r²SCAN+rVV10", "program": "dft", "energy_above_hull_meV_per_atom": 62, "magnetic_order": "none"}, "notes_on_the_results": {"notes": ["Two bands meet at the valence top, to within 5 meV."]}, "run_times": {"this_property": ["r²SCAN+rVV10 single point with band energies (10 atoms, 3×3×3 k-mesh, bands at 16 k-points): 11 s on 4 vCPUs (Intel Xeon).", "r²SCAN+rVV10 single point with band energies, 5 runs (10 atoms, 3×3×3 k-mesh): from 10 s (bands at 57 k-points) to 24 s (bands at 320 k-points) on 16 vCPUs (Intel Xeon), summing to 87 s.", "BoltzTraP2, band interpolation and Boltzmann transport (10 atoms, 7 bands, 378 irreducible k-points): 11 s on 4 vCPUs (Intel Xeon).", "Together these used 25 vCPU-minutes."]}}